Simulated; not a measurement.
{"formula": "Cr8Mn", "space_group": "I4/mmm", "property": "magnetocrystalline anisotropy and orbital moments", "method": {"name": "r²SCAN with spin–orbit coupling, in the projected form, by second variation, summed by tetrahedra, without the spins' canting", "program": "dft", "known_error": "On 20 ferromagnetic metals in our tests, given their measured structures and orders, it had the measured easy direction for 16 and the anisotropy constant within a factor of two for 10, but another order can reverse its sign. r²SCAN has no unique form for spins that can tilt. On 60 random magnets with small cells, in the DFT code but with smearing, older PAW data and coarser k-meshes, the spin–orbit part in its multicollinear form, which we trust less, differed from the projected form's by a median of 21%, and had the other sign for 6."}, "notes": ["The anisotropy is for 0 K, and includes the dipolar energy. We haven't tested the orbital moments against measurements.", "The remaining notes are on the crystal's structure and ground state.", "r²SCAN puts the magnetic metals Cr, Fe and Co too low in energy beside many of their compounds, so one that has been made can seem unstable, most of all where that element is among its competing phases.", "r²SCAN can give a metal moments that are too large, or that the real one lacks, and can choose the wrong order.", "r²SCAN's large moments on Cr made several metals' volumes over 5% too large in our tests."], "structure": {"cell": {"a": 8.919, "c": 2.971}, "sites": [["Cr", "8h", 0.3325, 0.3325, 0], ["Cr", "8i", 0.3332, 0, 0], ["Mn", "2a", 0, 0, 0]], "relaxed_in": "r²SCAN", "starting_structure": "a calculated one from the Alexandria database"}, "values": {"anisotropy_constant_MJ_per_m3": -0.012, "anisotropy_energy_meV_per_magnetic_atom": -0.001, "easy_plane_at_right_angles_to": "c", "direction_is_clear_of_the_k_point_error": true, "orbital_moments_μB": {"spins along c": {"Cr1": -0.011, "Cr2": -0.011, "Mn": 0.007}, "spins along a": {"Cr1": -0.011, "Cr2": -0.011, "Mn": 0.007}}}, "ground_state": {"method": "r²SCAN", "program": "dft", "energy_above_hull_meV_per_atom": 18, "magnetic_order": "antiferromagnetic"}, "notes_on_the_results": {"notes": ["In the calculated order, spins are opposed in all of the Cr1–Cr1 pairs at 2.56 Å and in all of the Cr1–Cr2 pairs at 2.57 Å. An element's sites are numbered as they come in the structure. The real crystal's pattern can be another.", "Spin–orbit coupling is added to the collinear state by second variation. In r²SCAN the spin moments within atomic spheres are Cr1 ±2.53, Cr2 ±2.59, Mn ±3.44 μB. The magnetic atoms are taken to be those of Cr1, Cr2 and Mn.", "The spins lie in the plane at right angles to c. Along c they cost 0.0010 meV per magnetic atom more, so K = −0.0123 MJ/m³, to within about 0.0046 from the k-points and how they are summed.", "In meV per magnetic atom, the energy along a less that along c is made of −0.0024 from spin–orbit coupling in second variation with smearing, +0.0008 from removing the smearing and +0.0007 from the dipolar fields between the atoms (without a sample's shape). Half the change in each element's spin–orbit energy is Cr +0.0005, Mn −0.0029. That splits what two elements cause together equally between them, and would add up to the first part if second order were exact.", "Orbital moments are means over a site's atoms, projected on orthogonalised (Löwdin) atomic orbitals, in second variation, and positive where parallel to the atom's spin.", "The dipolar part is summed over the spin density of the run without spin–orbit coupling. It leaves out each atom's field on itself, taking an atom to be all the points that lie nearest to it.", "In its projected form, r²SCAN sees the spin density only along the direction that is being tested, so a tilt of the spins away from that direction has no exchange field. Symmetry lets the spins cant when they lie along some of these directions. The projected form leaves out the energy of that canting, which can exceed the whole anisotropy, and reverse its sign.", "The finest k-mesh has 1,296 points. The directions' energies are summed on it by tetrahedra, which have no smearing but converge more slowly with the k-mesh. The density, the spin and orbital moments and the elements' shares have a Gaussian smearing of 0.1 eV. The PAW data and the cutoff, of 528 eV, are the defaults of the DFT code."]}, "run_times": {"this_property": ["r²SCAN single point (18 atoms, 162 k-points, spin-polarised): 38 s on 8 vCPUs (Intel Xeon).", "NumPy and SciPy, dipolar sum over the spin density: 12 s on 8 vCPUs (Intel Xeon).", "r²SCAN single point with force-theorem magnetic anisotropy, continued from the converged state (18 atoms, 162 k-points, 1,296-point k-mesh for the non-self-consistent bands, spin-polarised): 9.2 min on 8 vCPUs (Intel Xeon).", "Together these used 80 vCPU-minutes."]}}